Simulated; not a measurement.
{"formula": "CeRh2As2", "space_group": "P4/nmm", "property": "a calculation that gave no result", "of": {"calculation": "the spins' linear response", "settings": {"transition": "Curie", "functional": "r2SCAN"}}, "method": {"name": "the spins' linear response, for the crystal as relaxed in r²SCAN", "program": "dft"}, "notes": ["The remaining notes are on the crystal's structure and ground state.", "r²SCAN leaves the 4f electron of trivalent Ce at the Fermi level, which can make an insulator a metal. A partly filled 4f shell has several states in r²SCAN, and a calculation can end in one that is up to 0.1 eV per atom above the lowest.", "r²SCAN can give a metal moments that are too large, or that the real one lacks, and can choose the wrong order."], "structure": {"origin_choice": 2, "cell": {"a": 4.324, "c": 9.763}, "sites": [["Ce", "2c", 0.25, 0.25, 0.2555], ["Rh", "2a", 0.75, 0.25, 0], ["Rh", "2c", 0.25, 0.25, 0.6166], ["As", "2b", 0.75, 0.25, 0.5], ["As", "2c", 0.25, 0.25, 0.8657]], "relaxed_in": "r²SCAN", "starting_structure": "a calculated one from the Materials Project"}, "ground_state": {"method": "r²SCAN", "program": "dft", "energy_above_hull_meV_per_atom": 0, "magnetic_order": "ferrimagnetic"}, "notes_on_the_results": {"notes": ["The calculation in r²SCAN gave no ordering temperature. The order doesn't hold on the finer mesh, since some of its spins turn over, so there are no values."]}, "run_times": {"this_calculation": ["r²SCAN single point (10 atoms, 100 k-points, spin-polarised, light settings): 97 s on 4 vCPUs (AMD EPYC).", "r²SCAN single point with exchange couplings (10 atoms, 486 k-points, spin-polarised): 37 min on 16 vCPUs (AMD EPYC).", "Together these used 10 vCPU-hours."]}}